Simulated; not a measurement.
{"formula": "V6Ru5Pt", "space_group": "Cmmm", "property": "electric field gradients and quadrupole couplings", "method": {"name": "r²SCAN", "program": "dft", "known_error": "These runs use the DFT code's usual PAW data, as the ground state did."}, "notes": ["The gradients are for atoms at rest. Vzz is the tensor's principal value of largest size. A coupling is the size of eQVzz/h, for the isotope's tabulated quadrupole moment Q (Stone, IAEA, INDC(NDS)-0833, 2021). A site's number counts its element's sites in the structure's order.", "Spin–orbit coupling is left out, which can move the gradients at and beside Pt. In our tests it moved some heavy elements' by next to nothing, and Bi's in Bi₂Se₃ by over half.", "We haven't compared a gradient at Pt with measurement, so the known error doesn't cover it.", "The gradients are those of the magnetic state, whose order, uneven filling of the orbitals or slight distortion can give a site a gradient or an asymmetry that the structure's symmetry forbids. Where it makes a site's atoms differ, the largest is given. An NQR line leaves out the hyperfine field of that order, which would split it.", "The remaining notes are on the crystal's structure and ground state.", "r²SCAN can give a metal moments that are too large, or that the real one lacks, and can choose the wrong order."], "structure": {"cell": {"a": 4.246, "b": 12.745, "c": 6.078}, "sites": [["V", "4k", 0, 0, 0.2425], ["V", "8n", 0, 0.3308, 0.2477], ["Ru", "2b", 0.5, 0, 0], ["Ru", "4i", 0, 0.1678, 0], ["Ru", "4j", 0, 0.1652, 0.5], ["Pt", "2c", 0.5, 0, 0.5]], "relaxed_in": "r²SCAN", "starting_structure": "a calculated one from the Alexandria database"}, "values": {"sites": {"V1": {"Vzz_1e21_V_per_m2": 0.28, "asymmetry": 0.38, "isotope": "51V", "quadrupole_coupling_size_MHz": 0.353, "highest_NQR_line_MHz": 0.075}, "V2": {"Vzz_1e21_V_per_m2": 0.38, "asymmetry": 0.54, "isotope": "51V", "quadrupole_coupling_size_MHz": 0.482, "highest_NQR_line_MHz": 0.1}, "Ru1": {"Vzz_1e21_V_per_m2": 4.79, "asymmetry": 0.0, "isotope": "101Ru", "quadrupole_coupling_size_MHz": 53.3, "highest_NQR_line_MHz": 16.0}, "Ru2": {"Vzz_1e21_V_per_m2": 1.44, "asymmetry": 0.06, "isotope": "101Ru", "quadrupole_coupling_size_MHz": 16.0, "highest_NQR_line_MHz": 4.79}, "Ru3": {"Vzz_1e21_V_per_m2": -1.9, "asymmetry": 0.22, "isotope": "101Ru", "quadrupole_coupling_size_MHz": 21.1, "highest_NQR_line_MHz": 6.26}, "Pt": {"Vzz_1e21_V_per_m2": 2.65, "asymmetry": 0.21, "Vzz_axis": "along c"}}}, "ground_state": {"method": "r²SCAN", "program": "dft", "energy_above_hull_meV_per_atom": 86, "magnetic_order": "ferromagnetic"}, "notes_on_the_results": {"notes": ["By Löwdin's projections in the DFT code, Pt's d orbitals hold 8.88 electrons, and dxy + dx²−y² − (dxz + dyz)/2 − dz² is −0.01, with z along the axis of Vzz. These counts move charge from anions to cations, so they compare only between sites with like neighbours, and to about 0.03 electron. A positive imbalance makes Vzz more positive, but uneven p orbitals, which aren't counted, often outweigh it.", "The gradient at Pt is what is left of large parts that cancel.", "At V1, V2, Ru1, Ru2 and Ru3, a coarser mesh of k-points may change the gradient by up to a quarter, or by 0.04 × 10²¹ V/m² where it is small."]}, "run_times": {"this_property": ["r²SCAN single point with electric field gradients (12 atoms, 1,152 k-points, spin-polarised): 2.8 min on 16 vCPUs (Intel Xeon).", "r²SCAN single point with electric field gradients on a coarser k-mesh as a check (12 atoms, 540 k-points, spin-polarised): 2.4 min on 4 vCPUs (Intel Xeon).", "r²SCAN single point (12 atoms, 540 k-points, spin-polarised): 20 s on 16 vCPUs (AMD EPYC).", "Together these used 60 vCPU-minutes."]}}